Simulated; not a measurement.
{"formula": "V3FePt12", "space_group": "P4/mmm", "property": "magnetocrystalline anisotropy and orbital moments", "method": {"name": "r²SCAN with spin–orbit coupling, in the projected form, by second variation, summed by tetrahedra", "program": "dft", "known_error": "On 20 ferromagnetic metals in our tests, given their measured structures and orders, it had the measured easy direction for 16 and the anisotropy constant within a factor of two for 10, but another order can reverse its sign. r²SCAN has no unique form for spins that can tilt. On 60 random magnets with small cells, in the DFT code but with smearing, older PAW data and coarser k-meshes, the spin–orbit part in its multicollinear form, which we trust less, differed from the projected form's by a median of 21%, and had the other sign for 6. In the projected form, second variation came within 10% of self-consistent runs for 56 of the 58 of those that had both."}, "notes": ["The anisotropy field is 2K/M, the magnetic hardness is √(K/μ₀M²), and the bound on the energy product is for a coercivity as large as that field.", "With so heavy an element, second variation can be a third off a self-consistent result.", "The anisotropy is for 0 K, and includes the dipolar energy. We haven't tested the orbital moments against measurements.", "An element's sites are numbered as they come in the structure.", "The remaining notes are on the crystal's structure and ground state.", "r²SCAN can give a metal moments that are too large, or that the real one lacks, and can choose the wrong order."], "values": {"anisotropy_constant_MJ_per_m3": 1.03, "anisotropy_energy_meV_per_magnetic_atom": 0.38, "easy_axis": "c", "direction_is_clear_of_the_k_point_error": true, "anisotropy_field_T": 5.8, "magnetic_hardness_parameter": 2.53, "bound_on_the_energy_product_kJ_per_m3": 40, "spin_magnetisation_T": 0.45, "orbital_moments_μB": {"spins along c": {"V1": 0.009, "V2": 0.055, "Fe": 0.075, "Pt1": 0.031, "Pt2": 0.071, "Pt4": 0.044, "Pt5": 0.011}, "spins along a": {"V1": 0.012, "V2": 0.043, "Fe": 0.057, "Pt1": 0.054, "Pt2": 0.053, "Pt4": 0.037, "Pt5": 0.011}}}, "structure": {"cell": {"a": 3.896, "c": 15.575}, "sites": [["V", "1a", 0, 0, 0], ["V", "2g", 0, 0, 0.2511], ["Fe", "1b", 0, 0, 0.5], ["Pt", "1c", 0.5, 0.5, 0], ["Pt", "1d", 0.5, 0.5, 0.5], ["Pt", "2h", 0.5, 0.5, 0.2502], ["Pt", "4i", 0, 0.5, 0.1252], ["Pt", "4i", 0, 0.5, 0.3751]], "relaxed_in": "r²SCAN", "starting_structure": "a calculated one from the Alexandria database"}, "ground_state": {"method": "r²SCAN", "program": "dft", "energy_above_hull_meV_per_atom": 0, "magnetic_order": "ferromagnetic"}, "notes_on_the_results": {"notes": ["Spin–orbit coupling is added to the collinear state by second variation. In r²SCAN the spin moments within atomic spheres are V1 1.72, V2 1.61, Fe 3.62, Pt1 −0.10, Pt2 0.26, Pt4 −0.08, Pt5 0.13 μB. The magnetic atoms are taken to be those of V1, V2 and Fe.", "The easy axis is c. Spins at right angles to it, along a, cost 0.380 meV per magnetic atom more, so K = 1.03 MJ/m³, to within about 0.22 from the k-points and how they are summed.", "In meV per magnetic atom, the energy along a less that along c is made of +0.55 from spin–orbit coupling in second variation with smearing, −0.16 from removing the smearing and −0.01 from the dipolar fields between the atoms (without a sample's shape). Half the change in each element's spin–orbit energy is V −0.03, Fe +0.04, Pt +0.60. That splits what two elements cause together equally between them, and would add up to the first part if second order were exact.", "Orbital moments are means over a site's atoms, projected on orthogonalised (Löwdin) atomic orbitals, in second variation, and positive where parallel to the atom's spin.", "The dipolar part is summed over the spin density of the run without spin–orbit coupling. It leaves out each atom's field on itself, taking an atom to be all the points that lie nearest to it.", "In its projected form, r²SCAN sees the spin density only along the direction that is being tested, so a tilt of the spins away from that direction has no exchange field.", "The finest k-mesh has 5,400 points. The directions' energies are summed on it by tetrahedra, which have no smearing but converge more slowly with the k-mesh. The density, the spin and orbital moments and the elements' shares have a Gaussian smearing of 0.1 eV. The PAW data and the cutoff, of 627 eV, are the defaults of the DFT code."]}, "run_times": {"this_property": ["r²SCAN single point (16 atoms, 200 k-points, spin-polarised): 38 s on 8 vCPUs (Intel Xeon).", "NumPy and SciPy, dipolar sum over the spin density: 8 s on 8 vCPUs (Intel Xeon).", "r²SCAN single point with force-theorem magnetic anisotropy, continued from the converged state, 2 runs (16 atoms, 200 k-points, spin-polarised): 5.1 min (1,600-point k-mesh for the non-self-consistent bands) and 12 min (5,400-point k-mesh for the non-self-consistent bands) on 8 vCPUs (Intel Xeon).", "Together these used 2.4 vCPU-hours."]}}